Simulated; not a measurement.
{"series": "A molecule parts over two of the surface's atoms (the proton's relay: none; the surface: hydroxylated anatase TiO₂(001), with 4.7 terminal OH per nm²; the atoms to which its halves are drawn: Ti and OH)", "what_changes": "the etchant", "about": "These values are gathered from the members' own records, and the series may have further members that aren't given here. A pair of members is compared in the methods that have both. The methods disagree on it if two put it in opposite orders, each by more than any stated margin, and it's otherwise too close to tell if one is within that margin. Signs are counted likewise. A percentage is null where the mean size is within the margin. Agreement between methods doesn't show that they're right.", "quantities": [{"quantity": "the barrier from the lowest earlier minimum on the surface to the saddle, in eV", "methods_and_checks": ["Plane-wave PAW DFT on slabs in the DFT code, with no zero-point terms. A learned potential proposed the structures, r²SCAN+rVV10 converged them, and any other method is a single point on those. This sort of step hasn't been checked against measurements. Where 17 saddles from the same search were set against experiments, mostly for small molecules on silicon and metals, r²SCAN+rVV10's energy from the gas was off by 0.38 eV on average (70% of their mean size), and too low in 16. RPBE has no dispersion term, so can put a state that dispersion binds, as it does a large adsorbed molecule, far too high. The methods' agreement is therefore also counted without it."], "members": [{"member": "HBr", "note": "Only a later part of the step has a saddle."}, {"member": "HCl", "note": "Its own record lists a doubt.", "r²SCAN+rVV10": 0.43, "HSE06-D3(BJ)": 0.53, "rev-vdW-DF2": 0.5, "RPBE": 0.65, "ωB97M-V": 0.46}, {"member": "HF", "note": "Its own record lists a doubt.", "r²SCAN+rVV10": 0.39, "HSE06-D3(BJ)": 0.57, "rev-vdW-DF2": 0.47, "RPBE": 0.75, "ωB97M-V": 0.5}, {"member": "HI", "note": "Only a later part of the step has a saddle."}], "agreement": {"margin": 0.03, "all methods but RPBE": {"on_each_member's_sign": {"agree": 2, "disagree": 0}, "on_each_pair's_order": {"agree": 0, "disagree": 1}}, "all methods": {"on_each_member's_sign": {"agree": 2, "disagree": 0}, "on_each_pair's_order": {"agree": 0, "disagree": 1}}, "HSE06-D3(BJ) against r²SCAN+rVV10": {"on_each_member's_sign": {"agree": 2, "disagree": 0}, "on_each_pair's_order": {"agree": 0, "disagree": 1}, "mean_difference": 0.14, "mean_absolute_difference_as_percent_of_the_mean_size": 34.1, "mean_absolute_difference_in_changes_between_members_as_percent_of_their_mean_size": 200.0}, "rev-vdW-DF2 against r²SCAN+rVV10": {"on_each_member's_sign": {"agree": 2, "disagree": 0}, "on_each_pair's_order": {"agree": 0, "disagree": 0, "too_close_to_tell": 1}, "mean_difference": 0.075, "mean_absolute_difference_as_percent_of_the_mean_size": 18.3, "mean_absolute_difference_in_changes_between_members_as_percent_of_their_mean_size": 25.0}, "ωB97M-V against r²SCAN+rVV10": {"on_each_member's_sign": {"agree": 2, "disagree": 0}, "on_each_pair's_order": {"agree": 0, "disagree": 1}, "mean_difference": 0.07, "mean_absolute_difference_as_percent_of_the_mean_size": 17.1, "mean_absolute_difference_in_changes_between_members_as_percent_of_their_mean_size": 200.0}, "RPBE against r²SCAN+rVV10": {"on_each_member's_sign": {"agree": 2, "disagree": 0}, "on_each_pair's_order": {"agree": 0, "disagree": 1}, "mean_difference": 0.29, "mean_absolute_difference_as_percent_of_the_mean_size": 70.7, "mean_absolute_difference_in_changes_between_members_as_percent_of_their_mean_size": 350.0}}}, {"quantity": "the largest rise on the whole way from the reactants to the products, any desorption included, in eV", "methods_and_checks": ["Plane-wave PAW DFT on slabs in the DFT code, with no zero-point terms. A learned potential proposed the structures, r²SCAN+rVV10 converged them, and any other method is a single point on those. This sort of step hasn't been checked against measurements. Where 17 saddles from the same search were set against experiments, mostly for small molecules on silicon and metals, r²SCAN+rVV10's energy from the gas was off by 0.38 eV on average (70% of their mean size), and too low in 16. RPBE has no dispersion term, so can put a state that dispersion binds, as it does a large adsorbed molecule, far too high. The methods' agreement is therefore also counted without it."], "members": [{"member": "HBr", "note": "Only a later part of the step has a saddle."}, {"member": "HCl", "note": "Its own record lists a doubt. In r²SCAN+rVV10 its surface after the step lies 1.14 eV above the lowest product found, so a better way to the gas may need up to that much less.", "r²SCAN+rVV10": 1.64, "HSE06-D3(BJ)": 1.89, "rev-vdW-DF2": 1.63, "RPBE": 1.72, "ωB97M-V": 1.63}, {"member": "HF", "note": "Its own record lists a doubt. In r²SCAN+rVV10 its surface after the step lies 1.46 eV above the lowest product found, so a better way to the gas may need up to that much less.", "r²SCAN+rVV10": 1.75, "HSE06-D3(BJ)": 2.09, "rev-vdW-DF2": 1.76, "RPBE": 1.72, "ωB97M-V": 1.67}, {"member": "HI", "note": "Only a later part of the step has a saddle."}], "agreement": {"margin": 0.03, "all methods but RPBE": {"on_each_member's_sign": {"agree": 2, "disagree": 0}, "on_each_pair's_order": {"agree": 1, "disagree": 0}}, "all methods": {"on_each_member's_sign": {"agree": 2, "disagree": 0}, "on_each_pair's_order": {"agree": 0, "disagree": 0, "too_close_to_tell": 1}}, "HSE06-D3(BJ) against r²SCAN+rVV10": {"on_each_member's_sign": {"agree": 2, "disagree": 0}, "on_each_pair's_order": {"agree": 1, "disagree": 0}, "mean_difference": 0.295, "mean_absolute_difference_as_percent_of_the_mean_size": 17.4, "mean_absolute_difference_in_changes_between_members_as_percent_of_their_mean_size": 81.8}, "rev-vdW-DF2 against r²SCAN+rVV10": {"on_each_member's_sign": {"agree": 2, "disagree": 0}, "on_each_pair's_order": {"agree": 1, "disagree": 0}, "mean_difference": 0.0, "mean_absolute_difference_as_percent_of_the_mean_size": 0.6, "mean_absolute_difference_in_changes_between_members_as_percent_of_their_mean_size": 18.2}, "ωB97M-V against r²SCAN+rVV10": {"on_each_member's_sign": {"agree": 2, "disagree": 0}, "on_each_pair's_order": {"agree": 1, "disagree": 0}, "mean_difference": -0.045, "mean_absolute_difference_as_percent_of_the_mean_size": 2.7, "mean_absolute_difference_in_changes_between_members_as_percent_of_their_mean_size": 63.6}, "RPBE against r²SCAN+rVV10": {"on_each_member's_sign": {"agree": 2, "disagree": 0}, "on_each_pair's_order": {"agree": 0, "disagree": 0, "too_close_to_tell": 1}, "mean_difference": 0.025, "mean_absolute_difference_as_percent_of_the_mean_size": 3.2, "mean_absolute_difference_in_changes_between_members_as_percent_of_their_mean_size": 100.0}}}, {"quantity": "the saddle's energy from the gas, in eV", "methods_and_checks": ["Plane-wave PAW DFT on slabs in the DFT code, with no zero-point terms. A learned potential proposed the structures, r²SCAN+rVV10 converged them, and any other method is a single point on those. This sort of step hasn't been checked against measurements. Where 17 saddles from the same search were set against experiments, mostly for small molecules on silicon and metals, r²SCAN+rVV10's energy from the gas was off by 0.38 eV on average (70% of their mean size), and too low in 16. RPBE has no dispersion term, so can put a state that dispersion binds, as it does a large adsorbed molecule, far too high. The methods' agreement is therefore also counted without it."], "members": [{"member": "HBr", "note": "Only a later part of the step has a saddle."}, {"member": "HCl", "note": "Its own record lists a doubt.", "r²SCAN+rVV10": -0.1, "HSE06-D3(BJ)": -0.01, "rev-vdW-DF2": 0.0, "RPBE": 0.44, "ωB97M-V": 0.08}, {"member": "HF", "note": "Its own record lists a doubt.", "r²SCAN+rVV10": -0.36, "HSE06-D3(BJ)": -0.14, "rev-vdW-DF2": -0.23, "RPBE": 0.31, "ωB97M-V": -0.14}, {"member": "HI", "note": "Only a later part of the step has a saddle."}], "agreement": {"margin": 0.03, "all methods but RPBE": {"on_each_member's_sign": {"agree": 1, "disagree": 1}, "on_each_pair's_order": {"agree": 1, "disagree": 0}}, "all methods": {"on_each_member's_sign": {"agree": 0, "disagree": 2}, "on_each_pair's_order": {"agree": 1, "disagree": 0}}, "HSE06-D3(BJ) against r²SCAN+rVV10": {"on_each_member's_sign": {"agree": 1, "disagree": 0, "too_close_to_tell": 1}, "on_each_pair's_order": {"agree": 1, "disagree": 0}, "mean_difference": 0.155, "mean_absolute_difference_as_percent_of_the_mean_size": 67.4, "mean_absolute_difference_in_changes_between_members_as_percent_of_their_mean_size": 50.0}, "rev-vdW-DF2 against r²SCAN+rVV10": {"on_each_member's_sign": {"agree": 1, "disagree": 0, "too_close_to_tell": 1}, "on_each_pair's_order": {"agree": 1, "disagree": 0}, "mean_difference": 0.115, "mean_absolute_difference_as_percent_of_the_mean_size": 50.0, "mean_absolute_difference_in_changes_between_members_as_percent_of_their_mean_size": 11.5}, "ωB97M-V against r²SCAN+rVV10": {"on_each_member's_sign": {"agree": 1, "disagree": 1}, "on_each_pair's_order": {"agree": 1, "disagree": 0}, "mean_difference": 0.2, "mean_absolute_difference_as_percent_of_the_mean_size": 87.0, "mean_absolute_difference_in_changes_between_members_as_percent_of_their_mean_size": 15.4}, "RPBE against r²SCAN+rVV10": {"on_each_member's_sign": {"agree": 0, "disagree": 2}, "on_each_pair's_order": {"agree": 1, "disagree": 0}, "mean_difference": 0.605, "mean_absolute_difference_as_percent_of_the_mean_size": 263.0, "mean_absolute_difference_in_changes_between_members_as_percent_of_their_mean_size": 50.0}}}, {"quantity": "the adsorption energy, in eV", "methods_and_checks": ["Plane-wave PAW DFT on slabs in the DFT code, with no zero-point terms. A learned potential proposed the structures, r²SCAN+rVV10 converged them, and any other method is a single point on those. This sort of step hasn't been checked against measurements. Where 17 saddles from the same search were set against experiments, mostly for small molecules on silicon and metals, r²SCAN+rVV10's energy from the gas was off by 0.38 eV on average (70% of their mean size), and too low in 16. RPBE has no dispersion term, so can put a state that dispersion binds, as it does a large adsorbed molecule, far too high. The methods' agreement is therefore also counted without it."]}, {"quantity": "the reaction energy, in eV", "methods_and_checks": ["Plane-wave PAW DFT on slabs in the DFT code, with no zero-point terms. A learned potential proposed the structures, r²SCAN+rVV10 converged them, and any other method is a single point on those. This sort of step hasn't been checked against measurements. Where 17 saddles from the same search were set against experiments, mostly for small molecules on silicon and metals, r²SCAN+rVV10's energy from the gas was off by 0.38 eV on average (70% of their mean size), and too low in 16. RPBE has no dispersion term, so can put a state that dispersion binds, as it does a large adsorbed molecule, far too high. The methods' agreement is therefore also counted without it."], "members": [{"member": "HBr", "note": "Its own record lists a doubt. It's to the lowest product found, which is at another bond or site than the path. The path's own is +1.06 eV in r²SCAN+rVV10. The lowest product also has Ti107–O115 formed, and Ti103–O115 parted, which its energy includes.", "r²SCAN+rVV10": -0.08, "HSE06-D3(BJ)": -0.18, "rev-vdW-DF2": -0.04, "RPBE": 0.02}, {"member": "HCl", "note": "Its own record lists a doubt. It's to the lowest product found, which is at another bond or site than the path. The path's own is +1.08 eV in r²SCAN+rVV10. The lowest product also has Ti107–O115 formed, and Ti103–O115 parted, which its energy includes.", "r²SCAN+rVV10": -0.06, "HSE06-D3(BJ)": -0.15, "rev-vdW-DF2": -0.05, "RPBE": -0.06, "ωB97M-V": -0.06}, {"member": "HF", "note": "Its own record lists a doubt. It's to the lowest product found. The path's own is +1.00 eV in r²SCAN+rVV10.", "r²SCAN+rVV10": -0.47, "HSE06-D3(BJ)": -0.42, "rev-vdW-DF2": -0.43, "RPBE": -0.53, "ωB97M-V": -0.46}, {"member": "HI", "note": "Its own record lists a doubt. It's to the lowest product found. The path's own is +1.00 eV in r²SCAN+rVV10.", "r²SCAN+rVV10": 0.05, "HSE06-D3(BJ)": -0.11, "rev-vdW-DF2": 0.08, "RPBE": 0.19}], "agreement": {"margin": 0.03, "all methods but RPBE": {"on_each_member's_sign": {"agree": 3, "disagree": 1}, "on_each_pair's_order": {"agree": 5, "disagree": 0, "too_close_to_tell": 1}}, "all methods": {"on_each_member's_sign": {"agree": 2, "disagree": 1, "too_close_to_tell": 1}, "on_each_pair's_order": {"agree": 5, "disagree": 0, "too_close_to_tell": 1}}, "HSE06-D3(BJ) against r²SCAN+rVV10": {"on_each_member's_sign": {"agree": 3, "disagree": 1}, "on_each_pair's_order": {"agree": 5, "disagree": 0, "too_close_to_tell": 1}, "mean_difference": -0.075, "mean_absolute_difference_as_percent_of_the_mean_size": 60.6, "mean_absolute_difference_in_changes_between_members_as_percent_of_their_mean_size": 40.5}, "rev-vdW-DF2 against r²SCAN+rVV10": {"on_each_member's_sign": {"agree": 4, "disagree": 0}, "on_each_pair's_order": {"agree": 5, "disagree": 0, "too_close_to_tell": 1}, "mean_difference": 0.03, "mean_absolute_difference_as_percent_of_the_mean_size": 18.2, "mean_absolute_difference_in_changes_between_members_as_percent_of_their_mean_size": 6.3}, "ωB97M-V against r²SCAN+rVV10": {"on_each_member's_sign": {"agree": 2, "disagree": 0}, "on_each_pair's_order": {"agree": 1, "disagree": 0}, "mean_difference": 0.005, "mean_absolute_difference_as_percent_of_the_mean_size": 1.9, "mean_absolute_difference_in_changes_between_members_as_percent_of_their_mean_size": 2.4}, "RPBE against r²SCAN+rVV10": {"on_each_member's_sign": {"agree": 3, "disagree": 0, "too_close_to_tell": 1}, "on_each_pair's_order": {"agree": 5, "disagree": 0, "too_close_to_tell": 1}, "mean_difference": 0.045, "mean_absolute_difference_as_percent_of_the_mean_size": 45.5, "mean_absolute_difference_in_changes_between_members_as_percent_of_their_mean_size": 44.3}}}]}